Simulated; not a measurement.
{"material": "LaSn₃ on H-terminated diamond(111)", "family": "contacts to diamond", "design": {"semiconductor": "diamond", "face": "(111)", "contact": "LaSn3", "termination": "H"}, "name": "LaSn₃ on H-terminated diamond(111)", "semiconductor": "diamond", "semiconductor_face": "(111)", "contact": "LaSn3", "contact_structure": "relaxed from COD 5910073", "contact_space_group": "Pm-3m", "spin": "none, so any magnetic order is left out", "terminating_element": "H", "segregated_element": null, "method": "Periodic cells of alternating semiconductor and contact, each with two interfaces and its own orientation of the contact, which takes the strain. The learned potential PET-MAD chose each cell's endings and arrangement. Our DFT code then relaxed all but the semiconductor's middle in r²SCAN (PAW, 480 eV). A barrier joins r²SCAN's Fermi level to the bulk's HSE06 band edges through the electrostatic potential in that middle, with spin–orbit coupling in the valence edge. It and the interface energy are means of the cell's two interfaces. The interface energy is against the bulk semiconductor and the strained contact, whose strain energy is the learned potential's, at the chemical potentials given, which are in the middle of any range that is left free, and against the pure element for any added atoms. That with no reservoir has each cell at the potentials that favour it least, of those that the two crystals allow. A relaxation has settled once its forces are under 0.12 eV/Å and the next step promises under 0.03 eV, or once they are under 0.35 eV/Å and two steps have gained under 0.03 eV.", "check_against_measurements": {"summary": "This method failed its comparison with measurements on such contacts. Against published hole barriers of 38 contacts on bare or terminated diamond, it was 0.62 eV off (root mean square), and 0.31 eV too high on average. The difference between two contacts or terminations was 0.66 eV off, which ties with the 0.67 eV of predicting none. Compounds and interface energies are unchecked. That comparison came before terminated faces were made to keep their order, and a rerun of most of those cases was no better. The calculated gap is 5.30 eV, against a measured 5.47 (as quoted by Baumann and Nemanich, Journal of Applied Physics 83, 2072, 1998). So these values are this method's, and aren't known to be a real contact's.", "properties": {}}, "notes": ["the interface energy includes the added atoms' binding, against their own gas or crystal, so it can be negative", "every interface is clean and at 0 K; the search lets the outer 3 to 4 Å of each crystal mix, which for a reactive metal can take up most or all of the contact, as that may be only 11 Å thick", "the search is short and can miss the lowest arrangement, and the barriers have no image lowering or band bending", "the k-mesh is shifted to leave out the zone's centre, so states at a band's very edge aren't sampled; a negative barrier means that the Fermi level lies in the band, and its size is rough", "VASP supplied the band edges' small steps from the k-mesh to the true extrema, and the spin–orbit shift", "each face has one terminating atom for each of its outer atoms, and the search favoured arrangements that keep that layer on it under the contact"], "electron_barrier_eV": 4.61, "hole_barrier_eV": 0.69, "hse06_band_gap_eV": 5.3, "interface_energy_J_per_m2": -0.45, "interface_energy_with_no_reservoir_J_per_m2": -0.45, "values_are": "means over the cells", "cells_without_a_result": 0, "barrier_standard_error_eV": 0.1, "barrier_standard_error_is": "from the 0.14 eV by which such a contact's cells usually scatter", "chemical_potentials_against_the_elements_eV": {"C": 0.0, "La": -1.31, "Sn": -0.44}, "cells": [{"contact_face": "(111)", "contact_strains_percent": [-1.8, -1.8], "area_angstrom2": 38.4, "formula": "C154H14La5Sn15", "electron_barrier_eV": 4.61, "hole_barrier_eV": 0.68, "interface_energy_J_per_m2": -0.46, "k_mesh": [6, 6, 1], "largest_force_eV_per_angstrom": 0.192, "relaxation_settled": true, "thickest_mixed_layer_angstrom": 0.0, "contact_atoms": 20, "contact_atoms_over_3.6_angstrom_from_the_semiconductors": 20, "structure_from_the_learned_potential": {"lattice_angstrom": [[-1.259, 6.541, 0.0], [-5.035, -4.361, 0.0], [1.716, 2.214, 40.761]], "species": ["Sn", "Sn", "Sn", "La", "La", "Sn", "Sn", "Sn", "H", "H", "H", "H", "H", "H", "H", "C", "C", "C", "C", "C", "C", "C", "C", "C", "C", "C", "C", "C", "C", "C", "C", "C", "C", "C", "C", "C", "C", "C", "C", "C", "C", "C", "C", "C", "C", "C", "C", "C", "C", "C", "C", "C", "C", "C", "C", "C", "C", "C", "C", "C", "C", "C", "C", "C", "C", "C", "C", "C", "C", "C", "C", "C", "C", "C", "C", "C", "C", "C", "C", "C", "C", "C", "C", "C", "C", "C", "C", "C", "C", "C", "C", "C", "C", "C", "C", "C", "C", "C", "C", "C", "C", "C", "C", "C", "C", "C", "C", "C", "C", "C", "C", "C", "C", "C", "C", "C", "C", "C", "C", "C", "C", "C", "C", "C", "C", "C", "C", "C", "C", "C", "C", "C", "C", "C", "C", "C", "C", "C", "C", "C", "C", "C", "C", "C", "C", "C", "C", "C", "C", "C", "C", "C", "C", "C", "C", "C", "C", "C", "C", "C", "C", "C", "C", "C", "C", "C", "C", "C", "C", "H", "H", "H", "H", "H", "H", "H", "Sn", "Sn", "Sn", "La", "La", "Sn", "Sn", "Sn", "Sn", "Sn", "La", "Sn"], "cartesian_positions_angstrom": [[-3.53, 3.908, -17.617], [-0.942, 6.148, -17.596], [-2.941, 0.749, -17.548], [-0.367, 2.87, -17.688], [-1.614, -0.796, -15.002], [-4.053, -3.07, -14.844], [-2.369, 2.449, -14.822], [-4.721, 0.398, -14.776], [-3.788, -2.185, -11.606], [-1.252, 2.179, -11.607], [-3.777, 2.182, -11.61], [-5.031, -0.0, -11.604], [-6.299, 2.179, -11.607], [-2.523, 0.008, -11.608], [-2.514, 4.35, -11.61], [-3.782, -2.182, -10.505], [-1.26, 2.179, -10.505], [-5.036, -0.001, -10.503], [-3.78, 2.178, -10.508], [-5.039, -4.363, -10.504], [-2.519, 4.359, -10.506], [-2.519, -0.001, -10.504], [-2.52, -1.456, -10.024], [-1.26, 0.725, -10.022], [-5.038, 2.904, -10.022], [-5.038, -1.454, -10.018], [-1.26, 5.085, -10.023], [-2.521, 2.904, -10.023], [-3.777, 0.725, -10.022], [-2.518, -1.451, -8.478], [-5.036, 2.907, -8.476], [-1.262, 0.726, -8.474], [-1.259, 5.086, -8.478], [-5.038, -1.454, -8.472], [-2.517, 2.905, -8.475], [-3.776, 0.725, -8.476], [-5.035, 1.453, -7.962], [-3.778, -0.728, -7.96], [-3.775, 3.634, -7.964], [-5.037, -2.909, -7.964], [-1.26, 3.633, -7.96], [-2.519, 1.453, -7.962], [-1.257, -0.727, -7.961], [-5.035, 1.453, -6.424], [-3.779, 3.634, -6.423], [-3.779, -0.728, -6.42], [-2.521, 1.453, -6.421], [-5.039, -2.908, -6.423], [-1.259, 3.633, -6.418], [-1.26, -0.728, -6.421], [-2.519, -0.002, -5.905], [-2.521, 4.359, -5.906], [-6.293, 2.178, -5.909], [-3.781, 2.18, -5.905], [-5.035, 0.003, -5.905], [-3.779, -2.181, -5.906], [-1.262, 2.179, -5.906], [-2.516, 4.359, -4.368], [-1.257, 2.177, -4.367], [-3.774, -2.179, -4.368], [-2.519, 0.001, -4.366], [-3.775, 2.18, -4.366], [-6.289, 2.179, -4.368], [-5.033, 0.001, -4.366], [-5.034, -1.454, -3.852], [-1.258, 5.085, -3.851], [-3.776, 0.728, -3.851], [-5.032, 2.909, -3.852], [-1.256, 0.723, -3.852], [-2.516, 2.905, -3.851], [-2.515, -1.453, -3.85], [-5.036, -1.454, -2.313], [-1.259, 5.088, -2.313], [-3.777, 0.727, -2.313], [-5.036, 2.907, -2.313], [-1.259, 0.727, -2.313], [-2.518, 2.907, -2.313], [-2.518, -1.454, -2.313], [-3.777, -0.727, -1.799], [-5.036, 1.454, -1.799], [-2.518, 1.454, -1.799], [-3.777, 3.634, -1.799], [-5.036, -2.907, -1.799], [-1.259, 3.634, -1.799], [-1.259, -0.727, -1.799], [-3.777, -0.727, -0.257], [-5.036, 1.454, -0.257], [-2.518, 1.454, -0.257], [-3.777, 3.634, -0.257], [-5.036, -2.907, -0.257], [-1.259, 3.634, -0.257], [-1.259, -0.727, -0.257], [-2.518, 0.0, 0.257], [-3.777, 2.18, 0.257], [-1.259, 2.18, 0.257], [-2.518, 4.361, 0.257], [-3.777, -2.18, 0.257], [-5.036, 0.0, 0.257], [-1.259, 6.541, 0.257], [-2.518, 0.0, 1.799], [-3.777, 2.18, 1.799], [-1.259, 2.18, 1.799], [-2.518, 4.361, 1.799], [-3.777, -2.18, 1.799], [-5.036, 0.0, 1.799], [-1.259, 6.541, 1.799], [-1.259, 0.727, 2.313], [-2.518, 2.907, 2.313], [-5.036, -1.454, 2.313], [-1.259, 5.088, 2.313], [-2.518, -1.454, 2.313], [-3.777, 0.727, 2.313], [-5.036, 2.907, 2.313], [-1.262, 0.725, 3.852], [-2.523, 2.907, 3.851], [-5.039, -1.457, 3.851], [-1.26, 5.085, 3.851], [-2.522, -1.456, 3.853], [-3.78, 0.724, 3.851], [-5.038, 2.905, 3.853], [-3.781, -0.728, 4.365], [-5.037, 1.451, 4.363], [-3.78, 3.632, 4.365], [-5.038, -2.91, 4.364], [-1.262, -0.73, 4.363], [-1.262, 3.631, 4.363], [-2.522, 1.452, 4.364], [-3.783, 3.628, 5.903], [-3.782, -0.729, 5.904], [-1.264, -0.73, 5.901], [-5.043, -2.91, 5.903], [-1.264, 3.628, 5.901], [-2.523, 1.45, 5.904], [-5.041, 1.449, 5.903], [-2.521, -0.004, 6.414], [-2.523, 4.357, 6.414], [-1.266, 2.178, 6.417], [-3.782, -2.183, 6.416], [-3.782, 2.176, 6.415], [-0.006, -0.004, 6.415], [-5.043, -0.005, 6.414], [-3.782, 2.175, 7.955], [-1.265, 2.174, 7.956], [-5.044, -0.005, 7.953], [-2.525, 4.357, 7.955], [-2.525, -0.006, 7.955], [-5.041, -4.367, 7.956], [-3.783, -2.184, 7.957], [-1.266, 5.081, 8.467], [-3.785, 0.721, 8.466], [-2.523, -1.459, 8.467], [-5.042, -1.458, 8.469], [-1.266, 0.72, 8.468], [-2.523, 2.904, 8.465], [-5.04, 2.903, 8.467], [-1.263, 5.081, 10.013], [-5.04, -1.46, 10.015], [-5.043, 2.902, 10.013], [-2.524, -1.461, 10.014], [-2.521, 2.9, 10.012], [-3.78, 0.722, 10.014], [-1.264, 0.721, 10.014], [-2.523, 1.448, 10.495], [-3.781, 3.625, 10.493], [-5.039, 1.448, 10.492], [-3.782, -0.731, 10.494], [-1.264, 3.627, 10.496], [-1.263, -0.734, 10.496], [-5.042, -2.913, 10.5], [-2.521, 1.45, 11.599], [-3.779, 3.633, 11.594], [-5.038, 1.45, 11.595], [-1.275, 3.625, 11.597], [-1.257, -0.733, 11.597], [-3.778, -0.737, 11.597], [-5.036, -2.906, 11.602], [-1.248, 2.984, 14.766], [-4.198, 3.992, 14.755], [-1.825, 6.045, 14.8], [-3.677, 0.698, 14.94], [-4.941, -2.909, 17.654], [-3.028, 2.611, 17.498], [-5.629, 0.35, 17.529], [-2.391, -0.768, 17.555], [-4.299, -1.137, 20.39], [-1.799, 1.039, 20.352], [-2.412, 4.308, 20.346], [-4.937, 2.138, 20.341]]}, "structure_relaxed_in_r2scan": {"lattice_angstrom": [[-1.259, 6.541, 0.0], [-5.035, -4.361, 0.0], [1.728, 2.202, 40.914]], "species": ["Sn", "Sn", "Sn", "La", "La", "Sn", "Sn", "Sn", "H", "H", "H", "H", "H", "H", "H", "C", "C", "C", "C", "C", "C", "C", "C", "C", "C", "C", "C", "C", "C", "C", "C", "C", "C", "C", "C", "C", "C", "C", "C", "C", "C", "C", "C", "C", "C", "C", "C", "C", "C", "C", "C", "C", "C", "C", "C", "C", "C", "C", "C", "C", "C", "C", "C", "C", "C", "C", "C", "C", "C", "C", "C", "C", "C", "C", "C", "C", "C", "C", "C", "C", "C", "C", "C", "C", "C", "C", "C", "C", "C", "C", "C", "C", "C", "C", "C", "C", "C", "C", "C", "C", "C", "C", "C", "C", "C", "C", "C", "C", "C", "C", "C", "C", "C", "C", "C", "C", "C", "C", "C", "C", "C", "C", "C", "C", "C", "C", "C", "C", "C", "C", "C", "C", "C", "C", "C", "C", "C", "C", "C", "C", "C", "C", "C", "C", "C", "C", "C", "C", "C", "C", "C", "C", "C", "C", "C", "C", "C", "C", "C", "C", "C", "C", "C", "C", "C", "C", "C", "C", "C", "H", "H", "H", "H", "H", "H", "H", "Sn", "Sn", "Sn", "La", "La", "Sn", "Sn", "Sn", "Sn", "Sn", "La", "Sn"], "cartesian_positions_angstrom": [[-3.52, 3.904, -17.599], [-0.921, 6.167, -17.614], [-2.896, 0.744, -17.637], [-0.337, 2.914, -17.71], [-1.652, -0.851, -14.972], [-4.071, -3.059, -14.861], [-2.364, 2.46, -14.864], [-4.75, 0.382, -14.811], [-3.781, -2.18, -11.622], [-1.257, 2.185, -11.619], [-3.779, 2.178, -11.616], [-5.035, -0.003, -11.617], [-6.291, 2.183, -11.619], [-2.52, 0.004, -11.614], [-2.513, 4.353, -11.619], [-3.778, -2.182, -10.519], [-1.258, 2.183, -10.516], [-5.034, -0.002, -10.514], [-3.778, 2.18, -10.514], [-5.037, -4.36, -10.514], [-2.515, 4.361, -10.513], [-2.516, -0.001, -10.507], [-2.518, -1.457, -10.029], [-1.258, 0.73, -10.028], [-5.036, 2.908, -10.027], [-5.034, -1.454, -10.026], [-1.256, 5.088, -10.03], [-2.519, 2.906, -10.028], [-3.777, 0.726, -10.026], [-2.516, -1.45, -8.479], [-5.036, 2.905, -8.479], [-1.26, 0.726, -8.478], [-1.258, 5.087, -8.481], [-5.037, -1.454, -8.478], [-2.519, 2.908, -8.479], [-3.775, 0.727, -8.477], [-5.035, 1.451, -7.966], [-3.777, -0.728, -7.966], [-3.778, 3.636, -7.967], [-5.035, -2.908, -7.968], [-1.259, 3.634, -7.966], [-2.517, 1.455, -7.966], [-1.256, -0.727, -7.964], [-5.034, 1.454, -6.424], [-3.777, 3.634, -6.424], [-3.777, -0.726, -6.424], [-2.518, 1.454, -6.424], [-5.035, -2.908, -6.425], [-1.258, 3.634, -6.423], [-1.259, -0.727, -6.421], [-2.518, -0.0, -5.91], [-2.518, 4.36, -5.911], [-6.292, 2.179, -5.911], [-3.776, 2.18, -5.909], [-5.034, 0.001, -5.911], [-3.776, -2.18, -5.911], [-1.258, 2.179, -5.911], [-2.517, 4.361, -4.37], [-1.259, 2.181, -4.369], [-3.776, -2.181, -4.369], [-2.518, -0.0, -4.368], [-3.776, 2.18, -4.367], [-6.294, 2.18, -4.368], [-5.035, -0.0, -4.369], [-5.034, -1.454, -3.855], [-1.258, 5.086, -3.854], [-3.776, 0.726, -3.854], [-5.035, 2.907, -3.855], [-1.258, 0.727, -3.855], [-2.517, 2.908, -3.855], [-2.516, -1.454, -3.855], [-5.036, -1.454, -2.313], [-1.259, 5.088, -2.313], [-3.777, 0.727, -2.313], [-5.036, 2.907, -2.313], [-1.259, 0.727, -2.313], [-2.518, 2.907, -2.313], [-2.518, -1.454, -2.313], [-3.777, -0.727, -1.799], [-5.036, 1.454, -1.799], [-2.518, 1.454, -1.799], [-3.777, 3.634, -1.799], [-5.036, -2.907, -1.799], [-1.259, 3.634, -1.799], [-1.259, -0.727, -1.799], [-3.777, -0.727, -0.257], [-5.036, 1.454, -0.257], [-2.518, 1.454, -0.257], [-3.777, 3.634, -0.257], [-5.036, -2.907, -0.257], [-1.259, 3.634, -0.257], [-1.259, -0.727, -0.257], [-2.518, 0.0, 0.257], [-3.777, 2.18, 0.257], [-1.259, 2.18, 0.257], [-2.518, 4.361, 0.257], [-3.777, -2.18, 0.257], [-5.036, 0.0, 0.257], [-1.259, 6.541, 0.257], [-2.518, 0.0, 1.799], [-3.777, 2.18, 1.799], [-1.259, 2.18, 1.799], [-2.518, 4.361, 1.799], [-3.777, -2.18, 1.799], [-5.036, 0.0, 1.799], [-1.259, 6.541, 1.799], [-1.259, 0.727, 2.313], [-2.518, 2.907, 2.313], [-5.036, -1.454, 2.313], [-1.259, 5.088, 2.313], [-2.518, -1.454, 2.313], [-3.777, 0.727, 2.313], [-5.036, 2.907, 2.313], [-1.259, 0.726, 3.855], [-2.518, 2.908, 3.854], [-5.036, -1.453, 3.855], [-1.259, 5.088, 3.854], [-2.519, -1.454, 3.855], [-3.778, 0.726, 3.853], [-5.036, 2.907, 3.856], [-3.777, -0.727, 4.369], [-5.034, 1.452, 4.368], [-3.776, 3.633, 4.367], [-5.036, -2.907, 4.367], [-1.26, -0.728, 4.368], [-1.26, 3.634, 4.368], [-2.518, 1.453, 4.367], [-3.777, 3.634, 5.908], [-3.777, -0.727, 5.911], [-1.259, -0.726, 5.91], [-5.037, -2.909, 5.909], [-1.261, 3.632, 5.91], [-2.519, 1.452, 5.91], [-5.036, 1.453, 5.91], [-2.518, -0.001, 6.423], [-2.518, 4.361, 6.422], [-1.26, 2.179, 6.423], [-3.777, -2.182, 6.421], [-3.777, 2.18, 6.421], [-0.0, -0.001, 6.424], [-5.037, -0.002, 6.422], [-3.776, 2.18, 7.964], [-1.261, 2.178, 7.965], [-5.036, -0.001, 7.964], [-2.518, 4.36, 7.964], [-2.52, -0.003, 7.966], [-5.036, -4.362, 7.966], [-3.78, -2.181, 7.964], [-1.259, 5.086, 8.477], [-3.778, 0.726, 8.477], [-2.518, -1.458, 8.477], [-5.038, -1.454, 8.477], [-1.261, 0.724, 8.476], [-2.518, 2.907, 8.478], [-5.034, 2.906, 8.477], [-1.26, 5.087, 10.026], [-5.035, -1.456, 10.026], [-5.037, 2.905, 10.025], [-2.52, -1.455, 10.026], [-2.517, 2.906, 10.026], [-3.776, 0.727, 10.028], [-1.259, 0.725, 10.025], [-2.517, 1.452, 10.512], [-3.777, 3.631, 10.509], [-5.035, 1.452, 10.511], [-3.777, -0.727, 10.512], [-1.258, 3.633, 10.512], [-1.261, -0.729, 10.512], [-5.036, -2.91, 10.514], [-2.513, 1.457, 11.619], [-3.774, 3.631, 11.612], [-5.04, 1.454, 11.617], [-1.258, 3.634, 11.615], [-1.26, -0.731, 11.616], [-3.776, -0.731, 11.618], [-5.037, -2.911, 11.617], [-1.239, 2.981, 14.844], [-4.196, 4.011, 14.839], [-1.833, 6.063, 14.786], [-3.664, 0.781, 14.945], [-4.958, -3.001, 17.667], [-3.039, 2.539, 17.592], [-5.632, 0.284, 17.603], [-2.394, -0.839, 17.586], [-4.318, -1.114, 20.434], [-1.791, 1.083, 20.435], [-2.424, 4.358, 20.446], [-4.938, 2.168, 20.449]]}}, {"contact_face": "(111)", "contact_strains_percent": [-1.8, -1.8], "area_angstrom2": 38.4, "formula": "C140H14La5Sn15", "electron_barrier_eV": 4.6, "hole_barrier_eV": 0.7, "interface_energy_J_per_m2": -0.44, "k_mesh": [6, 6, 1], "largest_force_eV_per_angstrom": 0.257, "relaxation_settled": true, "thickest_mixed_layer_angstrom": 0.0, "contact_atoms": 20, "contact_atoms_over_3.6_angstrom_from_the_semiconductors": 20, "structure_from_the_learned_potential": {"lattice_angstrom": [[-1.259, 6.541, 0.0], [-5.035, -4.361, 0.0], [-1.291, -2.402, 38.686]], "species": ["Sn", "Sn", "Sn", "La", "La", "Sn", "Sn", "Sn", "H", "H", "H", "H", "H", "H", "H", "C", "C", "C", "C", "C", "C", "C", "C", "C", "C", "C", "C", "C", "C", "C", "C", "C", "C", "C", "C", "C", "C", "C", "C", "C", "C", "C", "C", "C", "C", "C", "C", "C", "C", "C", "C", "C", "C", "C", "C", "C", "C", "C", "C", "C", "C", "C", "C", "C", "C", "C", "C", "C", "C", "C", "C", "C", "C", "C", "C", "C", "C", "C", "C", "C", "C", "C", "C", "C", "C", "C", "C", "C", "C", "C", "C", "C", "C", "C", "C", "C", "C", "C", "C", "C", "C", "C", "C", "C", "C", "C", "C", "C", "C", "C", "C", "C", "C", "C", "C", "C", "C", "C", "C", "C", "C", "C", "C", "C", "C", "C", "C", "C", "C", "C", "C", "C", "C", "C", "C", "C", "C", "C", "C", "C", "C", "C", "C", "C", "C", "C", "C", "C", "C", "C", "C", "C", "C", "C", "C", "H", "H", "H", "H", "H", "H", "H", "Sn", "Sn", "Sn", "La", "La", "Sn", "Sn", "Sn", "Sn", "La", "Sn", "Sn"], "cartesian_positions_angstrom": [[-1.214, 0.829, -17.588], [-1.854, 4.206, -17.568], [-4.467, 1.946, -17.551], [-3.769, -1.312, -17.669], [-2.493, 2.326, -14.986], [-1.746, -0.922, -14.827], [-4.42, -3.245, -14.794], [-5.088, 0.232, -14.768], [-3.779, -2.178, -11.616], [-2.508, 4.365, -11.613], [0.006, -0.004, -11.62], [-1.248, 2.176, -11.613], [-2.516, -0.004, -11.617], [-3.777, 2.174, -11.617], [-5.038, 0.001, -11.604], [-3.776, -2.18, -10.514], [0.002, -0.002, -10.518], [-2.516, 4.358, -10.511], [-2.517, 0.001, -10.515], [-1.256, 2.179, -10.508], [-5.034, 0.0, -10.504], [-3.773, 2.177, -10.513], [-5.033, 2.904, -10.03], [-2.517, -1.452, -10.03], [-2.516, 2.905, -10.027], [-1.256, 0.724, -10.029], [-5.033, -1.453, -10.022], [-1.258, 5.087, -10.027], [-3.774, 0.726, -10.025], [-2.512, 2.908, -8.482], [-2.514, -1.457, -8.487], [-1.252, 5.085, -8.481], [-1.256, 0.722, -8.483], [-5.029, -1.46, -8.475], [-5.03, 2.903, -8.485], [-3.771, 0.725, -8.482], [-3.773, 3.632, -7.972], [-3.768, -0.729, -7.969], [-5.03, -2.916, -7.966], [-5.029, 1.451, -7.968], [-1.257, -0.733, -7.972], [-2.512, 1.453, -7.969], [-1.253, 3.63, -7.967], [-3.772, 3.63, -6.429], [-3.774, -0.732, -6.427], [-5.034, -2.914, -6.424], [-2.513, 1.451, -6.427], [-1.254, -0.732, -6.431], [-5.033, 1.45, -6.425], [-1.252, 3.629, -6.426], [-5.033, -4.367, -5.911], [-1.254, 2.176, -5.912], [-2.511, 4.357, -5.911], [-5.03, -0.004, -5.912], [-3.773, 2.176, -5.911], [-3.774, -2.185, -5.915], [-2.513, -0.003, -5.916], [-1.262, 2.179, -4.372], [-2.52, -0.003, -4.373], [-5.037, -4.362, -4.371], [-5.036, 0.003, -4.372], [-2.522, 4.358, -4.368], [-3.777, -2.182, -4.374], [-3.776, 2.18, -4.369], [-5.037, -1.454, -3.858], [-1.26, 5.086, -3.855], [-3.776, 0.725, -3.853], [-5.037, 2.905, -3.855], [-1.26, 0.725, -3.856], [-2.518, 2.905, -3.852], [-2.52, -1.456, -3.852], [-5.036, -1.454, -2.313], [-1.259, 5.088, -2.313], [-3.777, 0.727, -2.313], [-5.036, 2.907, -2.313], [-1.259, 0.727, -2.313], [-2.518, 2.907, -2.313], [-2.518, -1.454, -2.313], [-3.777, -0.727, -1.799], [-5.036, 1.454, -1.799], [-2.518, 1.454, -1.799], [-3.777, 3.634, -1.799], [-5.036, -2.907, -1.799], [-1.259, 3.634, -1.799], [-1.259, -0.727, -1.799], [-3.777, -0.727, -0.257], [-5.036, 1.454, -0.257], [-2.518, 1.454, -0.257], [-3.777, 3.634, -0.257], [-5.036, -2.907, -0.257], [-1.259, 3.634, -0.257], [-1.259, -0.727, -0.257], [-2.518, 0.0, 0.257], [-3.777, 2.18, 0.257], [-1.259, 2.18, 0.257], [-2.518, 4.361, 0.257], [-3.777, -2.18, 0.257], [-5.036, 0.0, 0.257], [-1.259, 6.541, 0.257], [-2.518, 0.0, 1.799], [-3.777, 2.18, 1.799], [-1.259, 2.18, 1.799], [-2.518, 4.361, 1.799], [-3.777, -2.18, 1.799], [-5.036, 0.0, 1.799], [-1.259, 6.541, 1.799], [-1.259, 0.727, 2.313], [-2.518, 2.907, 2.313], [-5.036, -1.454, 2.313], [-1.259, 5.088, 2.313], [-2.518, -1.454, 2.313], [-3.777, 0.727, 2.313], [-5.036, 2.907, 2.313], [-1.257, 0.726, 3.856], [-2.515, 2.909, 3.854], [-5.035, -1.455, 3.855], [-1.258, 5.088, 3.856], [-2.524, -1.453, 3.854], [-3.773, 0.731, 3.855], [-5.036, 2.908, 3.853], [-3.776, 3.634, 4.362], [-5.034, 1.455, 4.364], [-1.262, -0.729, 4.363], [-1.256, 3.634, 4.368], [-3.779, -0.722, 4.365], [-2.514, 1.457, 4.366], [-5.035, -2.908, 4.367], [-1.262, -0.729, 5.905], [-3.776, 3.633, 5.904], [-5.036, 1.453, 5.906], [-1.258, 3.634, 5.91], [-3.783, -0.726, 5.905], [-5.033, -2.909, 5.908], [-2.516, 1.452, 5.908], [-5.037, 0.002, 6.423], [-1.257, 2.18, 6.417], [-3.775, -2.18, 6.416], [-2.518, 4.359, 6.418], [-3.776, 2.179, 6.417], [-1.262, 6.539, 6.415], [-2.521, -0.003, 6.416], [-5.038, 0.002, 7.97], [-2.519, 4.363, 7.965], [-1.26, 2.181, 7.964], [-3.778, -2.178, 7.962], [-2.523, 0.001, 7.962], [-0.0, 0.004, 7.963], [-3.777, 2.182, 7.965], [-2.519, -1.452, 8.444], [-1.262, 5.092, 8.443], [-5.036, -1.453, 8.444], [-1.262, 0.726, 8.439], [-2.518, 2.909, 8.446], [-5.036, 2.91, 8.444], [-3.779, 0.728, 8.45], [-2.517, -1.453, 9.544], [-1.262, 5.088, 9.545], [-5.035, -1.448, 9.545], [-2.518, 2.915, 9.548], [-1.266, 0.728, 9.543], [-3.78, 0.725, 9.552], [-5.027, 2.913, 9.548], [-2.449, -1.632, 12.69], [-3.118, 1.842, 12.721], [-5.796, -0.474, 12.747], [-5.046, -3.721, 12.887], [-3.774, -0.09, 15.594], [-1.902, 5.314, 15.478], [-4.335, 3.199, 15.462], [-1.294, 2.138, 15.479], [-5.04, 1.373, 18.305], [-2.522, 3.55, 18.29], [-4.408, -1.9, 18.307], [-1.891, 0.281, 18.303]]}, "structure_relaxed_in_r2scan": {"lattice_angstrom": [[-1.259, 6.541, 0.0], [-5.035, -4.361, 0.0], [-1.283, -2.451, 38.822]], "species": ["Sn", "Sn", "Sn", "La", "La", "Sn", "Sn", "Sn", "H", "H", "H", "H", "H", "H", "H", "C", "C", "C", "C", "C", "C", "C", "C", "C", "C", "C", "C", "C", "C", "C", "C", "C", "C", "C", "C", "C", "C", "C", "C", "C", "C", "C", "C", "C", "C", "C", "C", "C", "C", "C", "C", "C", "C", "C", "C", "C", "C", "C", "C", "C", "C", "C", "C", "C", "C", "C", "C", "C", "C", "C", "C", "C", "C", "C", "C", "C", "C", "C", "C", "C", "C", "C", "C", "C", "C", "C", "C", "C", "C", "C", "C", "C", "C", "C", "C", "C", "C", "C", "C", "C", "C", "C", "C", "C", "C", "C", "C", "C", "C", "C", "C", "C", "C", "C", "C", "C", "C", "C", "C", "C", "C", "C", "C", "C", "C", "C", "C", "C", "C", "C", "C", "C", "C", "C", "C", "C", "C", "C", "C", "C", "C", "C", "C", "C", "C", "C", "C", "C", "C", "C", "C", "C", "C", "C", "C", "H", "H", "H", "H", "H", "H", "H", "Sn", "Sn", "Sn", "La", "La", "Sn", "Sn", "Sn", "Sn", "La", "Sn", "Sn"], "cartesian_positions_angstrom": [[-1.199, 0.756, -17.564], [-1.858, 4.13, -17.598], [-4.436, 1.884, -17.612], [-3.773, -1.408, -17.658], [-2.471, 2.402, -14.927], [-1.751, -0.926, -14.841], [-4.416, -3.2, -14.737], [-5.106, 0.242, -14.885], [-3.774, -2.18, -11.623], [-2.513, 4.363, -11.623], [0.003, -0.005, -11.621], [-1.252, 2.176, -11.623], [-2.518, -0.005, -11.621], [-3.778, 2.176, -11.622], [-5.038, -0.0, -11.618], [-3.776, -2.182, -10.52], [-0.002, -0.003, -10.518], [-2.516, 4.359, -10.518], [-2.517, 0.001, -10.517], [-1.257, 2.18, -10.516], [-5.037, 0.0, -10.515], [-3.777, 2.178, -10.516], [-5.037, 2.905, -10.03], [-2.516, -1.454, -10.032], [-2.518, 2.905, -10.033], [-1.258, 0.727, -10.03], [-5.033, -1.453, -10.032], [-1.259, 5.086, -10.029], [-3.777, 0.724, -10.032], [-2.516, 2.903, -8.478], [-2.516, -1.457, -8.478], [-1.257, 5.086, -8.477], [-1.256, 0.725, -8.479], [-5.034, -1.452, -8.482], [-5.034, 2.906, -8.478], [-3.775, 0.726, -8.48], [-3.774, 3.63, -7.965], [-3.774, -0.728, -7.967], [-5.033, -2.905, -7.969], [-5.032, 1.454, -7.966], [-1.256, -0.728, -7.967], [-2.514, 1.45, -7.965], [-1.256, 3.632, -7.966], [-3.778, 3.632, -6.425], [-3.776, -0.725, -6.426], [-5.035, -2.906, -6.428], [-2.518, 1.454, -6.424], [-1.258, -0.726, -6.426], [-5.035, 1.455, -6.425], [-1.261, 3.637, -6.425], [-5.035, -4.36, -5.909], [-1.26, 2.182, -5.911], [-2.52, 4.362, -5.911], [-5.035, 0.0, -5.91], [-3.774, 2.179, -5.912], [-3.776, -2.18, -5.911], [-2.516, -0.0, -5.915], [-1.26, 2.18, -4.368], [-2.517, 0.001, -4.372], [-5.036, -4.362, -4.366], [-5.036, 0.001, -4.367], [-2.519, 4.36, -4.369], [-3.779, -2.179, -4.368], [-3.776, 2.181, -4.37], [-5.038, -1.452, -3.855], [-1.26, 5.087, -3.854], [-3.775, 0.728, -3.855], [-5.035, 2.908, -3.855], [-1.259, 0.727, -3.855], [-2.517, 2.908, -3.855], [-2.518, -1.452, -3.856], [-5.036, -1.454, -2.313], [-1.259, 5.088, -2.313], [-3.777, 0.727, -2.313], [-5.036, 2.907, -2.313], [-1.259, 0.727, -2.313], [-2.518, 2.907, -2.313], [-2.518, -1.454, -2.313], [-3.777, -0.727, -1.799], [-5.036, 1.454, -1.799], [-2.518, 1.454, -1.799], [-3.777, 3.634, -1.799], [-5.036, -2.907, -1.799], [-1.259, 3.634, -1.799], [-1.259, -0.727, -1.799], [-3.777, -0.727, -0.257], [-5.036, 1.454, -0.257], [-2.518, 1.454, -0.257], [-3.777, 3.634, -0.257], [-5.036, -2.907, -0.257], [-1.259, 3.634, -0.257], [-1.259, -0.727, -0.257], [-2.518, 0.0, 0.257], [-3.777, 2.18, 0.257], [-1.259, 2.18, 0.257], [-2.518, 4.361, 0.257], [-3.777, -2.18, 0.257], [-5.036, 0.0, 0.257], [-1.259, 6.541, 0.257], [-2.518, 0.0, 1.799], [-3.777, 2.18, 1.799], [-1.259, 2.18, 1.799], [-2.518, 4.361, 1.799], [-3.777, -2.18, 1.799], [-5.036, 0.0, 1.799], [-1.259, 6.541, 1.799], [-1.259, 0.727, 2.313], [-2.518, 2.907, 2.313], [-5.036, -1.454, 2.313], [-1.259, 5.088, 2.313], [-2.518, -1.454, 2.313], [-3.777, 0.727, 2.313], [-5.036, 2.907, 2.313], [-1.261, 0.728, 3.854], [-2.519, 2.908, 3.852], [-5.034, -1.456, 3.852], [-1.259, 5.085, 3.854], [-2.521, -1.454, 3.852], [-3.78, 0.725, 3.852], [-5.036, 2.907, 3.85], [-3.778, 3.634, 4.363], [-5.035, 1.455, 4.367], [-1.26, -0.729, 4.367], [-1.257, 3.63, 4.367], [-3.777, -0.727, 4.367], [-2.522, 1.454, 4.366], [-5.032, -2.909, 4.365], [-1.259, -0.729, 5.91], [-3.778, 3.636, 5.905], [-5.036, 1.452, 5.91], [-1.257, 3.631, 5.909], [-3.777, -0.727, 5.908], [-5.036, -2.908, 5.906], [-2.519, 1.454, 5.909], [-5.034, -0.002, 6.422], [-1.257, 2.176, 6.422], [-3.778, -2.181, 6.42], [-2.516, 4.357, 6.421], [-3.778, 2.183, 6.42], [-1.259, 6.542, 6.42], [-2.517, -0.001, 6.42], [-5.034, -0.004, 7.969], [-2.517, 4.357, 7.969], [-1.256, 2.178, 7.97], [-3.775, -2.184, 7.968], [-2.518, -0.004, 7.969], [0.002, -0.003, 7.969], [-3.775, 2.178, 7.971], [-2.516, -1.458, 8.455], [-1.258, 5.084, 8.453], [-5.032, -1.457, 8.457], [-1.256, 0.724, 8.451], [-2.514, 2.904, 8.46], [-5.035, 2.905, 8.456], [-3.776, 0.724, 8.456], [-2.514, -1.456, 9.558], [-1.259, 5.082, 9.557], [-5.033, -1.454, 9.562], [-2.518, 2.905, 9.562], [-1.262, 0.726, 9.559], [-3.772, 0.725, 9.559], [-5.024, 2.903, 9.563], [-2.442, -1.631, 12.786], [-3.13, 1.819, 12.663], [-5.798, -0.462, 12.758], [-5.075, -3.79, 12.862], [-3.755, 0.016, 15.55], [-1.901, 5.364, 15.515], [-4.344, 3.267, 15.528], [-1.29, 2.212, 15.517], [-5.049, 1.363, 18.343], [-2.534, 3.541, 18.383], [-4.417, -1.898, 18.365], [-1.898, 0.274, 18.358]]}}], "run_times": ["structure search with the learned potential PET-MAD, 2 runs (174 to 188 atoms): 1,431 to 1,644 s each on 16 vCPUs (AMD EPYC).", "r²SCAN relaxation in our DFT code, 2 runs (174 to 188 atoms): 212 to 260 s each on 16 vCPUs (Intel Xeon).", "r²SCAN single point in our DFT code, 2 runs (174 to 188 atoms): 869 to 1,271 s each on 16 vCPUs (Intel Xeon)."]}